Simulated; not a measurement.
{"material": "amorphous SiO₂/largely crystalline HfO₂ with an oxide layer of 75% Al and 25% Ca", "family": "dipole layers between amorphous silica and largely crystalline hafnia", "design": {"dopant": "Ca", "codopant": "Al", "share": 75}, "added_cations_1e14_per_cm2": {"Al": 5.44, "Ca": 1.81}, "method": "Learned potentials made this structure. NEP89 quenched the two films, and PET-MAD relaxed them, and then, with every mass set to 25 u, melted the middle of the stack at 5000 K, held it at 3200 K for 4.5 ps, cooled it to 1400 K in 9 ps and then to 100 K, and relaxed it. r²SCAN at 500 eV (PAW, Γ point, dipole correction) then relaxed it for up to 12 steps, towards 0.12 eV/Å. Atoms tagged 0 stayed where the potentials put them, and those tagged 2 moved as one body. The undoped stacks' and crystalline oxides' values were calculated beforehand in the DFT code, with the same PAW files. A threshold shift is the vacuum step of a blank, which is the same stack with a layer of HfO₂, less this stack's.", "check_against_measurements": "This method missed its check: for six elements, differences between mean shifts were 0.32 V off, where 0.25 was allowed and predicting no change gives 0.44. That supports a large change's direction, and not its size. The other quantities are unchecked. Measured with Al alone, in other stacks: +40 mV for each 10¹⁴/cm² (Suarez-Segovia et al., IEEE Electron Device Letters), and +0.12 V for 0.56 nm of its oxide (Zheng et al., IEEE Transactions on Electron Devices, 2022). No measured shift was compared for Ca.", "limits": "There is no silicon channel, gate metal or fixed charge, and the layer was put at the interface by hand. The potentials have no explicit long-range electrostatics. PET-MAD's energies favour large dipoles more than r²SCAN's do, so it probably exaggerates differences between layers. The slab's free faces can set its gap. The melt's height is fixed by an assumed volume for each oxide, which the added thickness mostly repeats.", "note": "This is one small glass. Its step scatters from glass to glass by 0.6 to 1.2 V, depending on the layer, so only the mean of many is a prediction. A state's shares are as the DFT code divides it among the atoms, and another division would give other shares.", "zero_of_the_shifts": "The blank only adds HfO₂ to HfO₂, which should shift nothing, yet its vacuum step lies 0.26 ± 0.05 V from that of the stack with no layer, for an unknown cause. So the zero of these shifts is unsure by about that much, and those from the blank were mostly more negative than the measured ones. This layer's mean shift is negative from the blank and positive from the stack with no layer, so the calculation doesn't show which way it moves a threshold.", "threshold_shift_of_all_cells_V": {"mean": -0.211, "standard_error": 0.076, "cells": 126, "mean_from_the_stack_with_no_layer": 0.06}, "r2SCAN": {"vacuum_step_hafnia_less_silica_eV": -0.676, "slab_gap_eV": 4.358, "highest_filled_state_shares": {"O": 0.95, "Si": 0.0, "Hf": 0.05, "Al": 0.0, "Ca": 0.0}, "lowest_empty_state_shares": {"O": 0.59, "Si": 0.1, "Hf": 0.21, "Al": 0.06, "Ca": 0.05}, "threshold_shift_V": -0.942, "largest_force_left_eV_per_angstrom": 0.11, "dopants": {"Al": {"effective_coordination_number": 4.09, "oxygen_bond_angstrom": 1.771, "share_of_its_oxygens_on_Si": 0.43, "share_of_its_oxygens_on_Hf": 0.52}, "Ca": {"effective_coordination_number": 4.56, "oxygen_bond_angstrom": 2.417, "share_of_its_oxygens_on_Si": 0.64, "share_of_its_oxygens_on_Hf": 0.45}}, "Si_O_Si_bridges": 40, "oxygens_on_one_Si": 16, "O_O_bonds": 0}, "structure_from_the_learned_potentials": {"cell_angstrom": [10.5, 10.5, 29.0], "elements": "O O O O O O Si Si O Si Si O Si Si O O O Si O O O O O Si O Si O O O O O O Si O O Si Si Si O Si O O O O Si O O O Si O O Si Si Si O Si O O O Si O Si O O O Si O O O Si O O O Hf O Hf O O Hf O O O O O Hf Hf O O O O O O Hf O Hf O O O O Hf O O O O O O Hf Hf Hf Hf O O Hf O O O Hf Hf O O O Hf O O O Hf Hf Hf O Hf O O O Hf Hf O O Hf O O O O O Hf O O O O O Al Ca O O Ca Al O O O Al Al Al Al O", "tags": "0100101101011100000011111000011001011101100101010000111000100011111111112112211222121222121121121111222111121211222221222121222221211211121121111111111111111111111", "positions_angstrom": [[6.141, 8.973, 7.596], [0.632, 2.634, 13.117], [9.391, 1.949, 9.356], [10.166, 5.298, 6.55], [1.015, 7.645, 10.043], [6.963, 2.756, 8.709], [8.34, 3.212, 9.491], [2.268, 9.088, 15.645], [1.742, 6.793, 5.778], [4.435, 8.794, 10.788], [8.683, 5.002, 7.156], [3.19, 1.843, 13.666], [8.446, 0.541, 12.888], [3.458, 1.565, 15.324], [5.403, 3.307, 6.751], [3.148, 7.397, 7.955], [1.824, 9.548, 8.279], [3.17, 6.574, 6.55], [3.683, 3.306, 8.729], [4.172, 9.455, 9.345], [5.663, 9.457, 11.731], [9.067, 0.275, 11.433], [9.653, 6.049, 10.934], [3.018, 3.99, 10.165], [4.946, 7.332, 10.36], [0.199, 6.823, 6.3], [8.494, 9.266, 6.872], [4.538, 7.1, 5.822], [6.724, 8.22, 5.301], [2.652, 2.839, 11.296], [2.505, 4.338, 13.537], [7.877, 6.436, 6.935], [0.592, 8.653, 8.866], [1.71, 5.017, 10.136], [10.077, 9.801, 9.35], [9.052, 0.419, 9.82], [0.792, 6.261, 10.85], [6.71, 8.645, 12.77], [7.638, 0.006, 9.11], [8.143, 6.234, 11.486], [3.116, 8.962, 11.667], [3.407, 5.007, 6.802], [8.854, 4.558, 8.73], [1.318, 6.57, 12.325], [5.357, 8.448, 6.239], [7.899, 5.377, 12.848], [4.016, 9.436, 6.581], [4.964, 9.891, 18.307], [8.147, 7.855, 6.09], [7.968, 3.675, 6.471], [6.979, 1.038, 6.763], [7.304, 10.127, 7.584], [6.106, 1.663, 16.686], [5.387, 5.831, 10.146], [6.936, 5.73, 10.54], [4.506, 4.257, 7.717], [0.11, 7.644, 7.702], [5.345, 5.358, 8.631], [7.752, 7.757, 11.9], [3.329, 9.028, 8.03], [9.567, 7.525, 5.322], [6.842, 2.643, 7.099], [8.146, 3.474, 11.033], [9.5, 0.953, 14.044], [3.102, 2.888, 16.126], [10.026, 2.459, 14.311], [4.313, 4.778, 10.857], [6.957, 3.016, 16.55], [7.34, 1.688, 12.744], [2.186, 2.908, 12.875], [2.614, 0.195, 15.515], [5.13, 1.246, 15.325], [10.445, 3.525, 23.697], [5.569, 7.122, 15.762], [8.771, 8.885, 18.696], [10.443, 10.215, 22.172], [5.194, 9.097, 21.885], [10.398, 5.382, 20.077], [5.188, 6.297, 19.503], [5.193, 6.375, 21.685], [5.194, 3.846, 21.875], [6.942, 3.526, 23.695], [4.878, 1.991, 17.724], [8.693, 9.1, 21.879], [5.172, 1.065, 19.555], [6.943, 4.964, 22.165], [10.446, 6.331, 23.637], [10.441, 1.082, 23.649], [7.067, 0.532, 17.388], [1.692, 9.096, 21.88], [0.354, 7.653, 19.055], [3.437, 5.072, 20.02], [1.693, 7.623, 23.269], [5.461, 7.347, 17.742], [4.369, 4.989, 13.495], [8.694, 3.85, 21.883], [6.869, 2.384, 19.524], [2.276, 8.2, 14.308], [9.097, 2.962, 18.504], [6.768, 8.965, 18.224], [5.201, 1.124, 21.688], [8.693, 6.378, 21.683], [3.44, 8.771, 23.699], [6.942, 10.392, 19.996], [3.347, 7.549, 19.351], [3.421, 8.415, 16.584], [7.276, 3.998, 18.364], [1.693, 2.376, 23.274], [8.882, 6.877, 19.659], [5.193, 7.624, 23.272], [1.421, 2.547, 18.309], [3.518, 2.391, 19.706], [10.446, 4.962, 22.166], [3.444, 6.329, 23.641], [1.698, 6.373, 21.683], [10.442, 8.773, 23.696], [3.443, 10.21, 22.171], [0.11, 9.428, 18.02], [6.943, 6.332, 23.64], [6.944, 8.774, 23.698], [8.694, 1.13, 21.688], [1.894, 1.1, 19.646], [1.695, 3.843, 21.879], [5.765, 3.64, 13.049], [3.445, 3.523, 23.696], [3.444, 4.961, 22.166], [8.693, 7.628, 23.267], [5.195, 2.378, 23.27], [3.446, 1.081, 23.64], [8.519, 1.081, 19.311], [1.69, 1.123, 21.691], [6.879, 7.617, 19.759], [2.098, 5.248, 17.717], [6.944, 10.216, 22.173], [3.408, 3.642, 18.086], [10.446, 0.222, 19.982], [6.98, 5.144, 20.048], [8.694, 2.377, 23.274], [3.491, 10.4, 20.156], [9.808, 0.737, 17.592], [6.948, 1.083, 23.648], [4.069, 6.664, 12.703], [5.236, 4.677, 18.171], [1.723, 6.191, 19.494], [7.138, 5.778, 15.496], [0.783, 8.788, 16.258], [8.769, 3.49, 14.025], [2.012, 10.067, 18.276], [4.242, 5.718, 15.324], [8.483, 5.181, 14.482], [5.269, 1.158, 12.914], [0.069, 2.836, 15.754], [8.462, 5.854, 17.96], [1.65, 5.933, 15.556], [10.406, 2.406, 17.431], [5.915, 8.009, 14.001], [7.463, 8.163, 16.435], [7.608, 9.794, 13.452], [8.416, 6.704, 16.425], [7.472, 3.465, 12.615], [3.47, 8.984, 18.345], [2.638, 7.658, 12.71], [9.698, 6.089, 15.352]]}, "structure_after_r2SCAN": {"cell_angstrom": [10.5, 10.5, 29.0], "elements": "O O O O O O Si Si O Si Si O Si Si O O O Si O O O O O Si O Si O O O O O O Si O O Si Si Si O Si O O O O Si O O O Si O O Si Si Si O Si O O O Si O Si O O O Si O O O Si O O O Hf O Hf O O Hf O O O O O Hf Hf O O O O O O Hf O Hf O O O O Hf O O O O O O Hf Hf Hf Hf O O Hf O O O Hf Hf O O O Hf O O O Hf Hf Hf O Hf O O O Hf Hf O O Hf O O O O O Hf O O O O O Al Ca O O Ca Al O O O Al Al Al Al O", "tags": "0100101101011100000011111000011001011101100101010000111000100011111111112112211222121222121121121111222111121211222221222121222221211211121121111111111111111111111", "positions_angstrom": [[6.141, 8.973, 7.596], [0.809, 2.453, 13.186], [9.391, 1.949, 9.356], [10.166, 5.298, 6.55], [1.022, 7.621, 10.024], [6.963, 2.756, 8.709], [8.346, 3.208, 9.491], [2.542, 8.891, 15.712], [1.742, 6.793, 5.778], [4.465, 8.744, 10.775], [8.683, 5.002, 7.156], [3.376, 1.736, 13.705], [8.537, 0.465, 12.913], [3.67, 1.393, 15.358], [5.403, 3.307, 6.751], [3.148, 7.397, 7.955], [1.824, 9.548, 8.279], [3.17, 6.574, 6.55], [3.683, 3.306, 8.729], [4.172, 9.455, 9.345], [5.706, 9.368, 11.735], [9.111, 0.237, 11.43], [9.708, 6.002, 10.944], [3.057, 3.948, 10.191], [4.969, 7.3, 10.298], [0.199, 6.823, 6.3], [8.494, 9.266, 6.872], [4.538, 7.1, 5.822], [6.724, 8.22, 5.301], [2.747, 2.792, 11.336], [2.644, 4.232, 13.607], [7.877, 6.436, 6.935], [0.592, 8.653, 8.866], [1.754, 4.976, 10.143], [10.077, 9.801, 9.35], [9.058, 0.417, 9.825], [0.847, 6.234, 10.849], [6.755, 8.562, 12.785], [7.638, 0.006, 9.11], [8.202, 6.164, 11.519], [3.162, 8.856, 11.68], [3.407, 5.007, 6.802], [8.854, 4.558, 8.73], [1.42, 6.517, 12.306], [5.357, 8.448, 6.239], [8.044, 5.296, 12.89], [4.016, 9.436, 6.581], [5.241, 9.66, 18.392], [8.147, 7.855, 6.09], [7.968, 3.675, 6.471], [6.979, 1.038, 6.763], [7.304, 10.127, 7.584], [6.334, 1.449, 16.726], [5.414, 5.79, 10.164], [6.95, 5.677, 10.61], [4.506, 4.257, 7.717], [0.11, 7.644, 7.702], [5.345, 5.358, 8.631], [7.813, 7.687, 11.922], [3.329, 9.028, 8.03], [9.567, 7.525, 5.322], [6.842, 2.643, 7.099], [8.181, 3.452, 11.032], [9.614, 0.809, 14.068], [3.314, 2.696, 16.189], [10.178, 2.301, 14.356], [4.364, 4.718, 10.862], [7.186, 2.804, 16.59], [7.484, 1.655, 12.799], [2.344, 2.797, 12.936], [2.841, 0.006, 15.522], [5.339, 1.079, 15.348], [10.731, 3.275, 23.76], [5.751, 7.003, 15.829], [9.037, 8.608, 18.742], [10.729, 9.965, 22.235], [5.479, 8.847, 21.948], [10.669, 5.129, 20.131], [5.453, 6.058, 19.566], [5.479, 6.125, 21.749], [5.48, 3.595, 21.939], [7.227, 3.276, 23.758], [5.116, 1.764, 17.779], [8.979, 8.85, 21.942], [5.45, 0.838, 19.617], [7.229, 4.714, 22.229], [10.732, 6.081, 23.7], [10.727, 0.832, 23.712], [7.288, 0.318, 17.432], [1.978, 8.845, 21.943], [0.63, 7.423, 19.156], [3.704, 4.828, 20.08], [1.978, 7.373, 23.332], [5.727, 7.11, 17.817], [4.511, 4.9, 13.534], [8.98, 3.6, 21.946], [7.131, 2.154, 19.585], [2.527, 7.994, 14.384], [9.353, 2.73, 18.557], [7.036, 8.733, 18.304], [5.487, 0.874, 21.751], [8.979, 6.128, 21.746], [3.726, 8.521, 23.762], [7.233, 10.16, 20.049], [3.618, 7.312, 19.405], [3.736, 8.262, 16.638], [7.533, 3.764, 18.415], [1.979, 2.126, 23.337], [9.142, 6.623, 19.722], [5.478, 7.374, 23.335], [1.67, 2.289, 18.363], [3.786, 2.15, 19.779], [10.731, 4.712, 22.229], [3.73, 6.079, 23.704], [1.984, 6.122, 21.746], [10.727, 8.523, 23.759], [3.729, 9.96, 22.234], [0.373, 9.185, 18.109], [7.228, 6.082, 23.703], [7.23, 8.524, 23.761], [8.98, 0.88, 21.751], [2.168, 0.862, 19.714], [1.981, 3.593, 21.942], [5.896, 3.569, 13.041], [3.73, 3.273, 23.759], [3.73, 4.711, 22.229], [8.978, 7.378, 23.331], [5.481, 2.128, 23.333], [3.732, 0.831, 23.704], [8.792, 0.871, 19.403], [1.975, 0.873, 21.754], [7.14, 7.383, 19.84], [2.353, 5.021, 17.788], [7.229, 9.966, 22.236], [3.666, 3.407, 18.167], [10.725, -0.031, 20.042], [7.276, 4.91, 20.098], [8.98, 2.127, 23.338], [3.764, 10.149, 20.212], [10.054, 0.49, 17.668], [7.234, 0.833, 23.711], [4.215, 6.551, 12.686], [5.496, 4.44, 18.247], [1.988, 5.955, 19.567], [7.328, 5.63, 15.525], [1.082, 8.545, 16.36], [8.978, 3.389, 14.022], [2.281, 9.839, 18.337], [4.448, 5.593, 15.361], [8.676, 5.068, 14.509], [5.428, 1.109, 12.9], [0.229, 2.62, 15.81], [8.693, 5.64, 17.997], [1.834, 5.736, 15.678], [10.651, 2.153, 17.487], [6.024, 7.896, 14.037], [7.676, 7.99, 16.475], [7.635, 9.747, 13.434], [8.607, 6.519, 16.483], [7.611, 3.41, 12.651], [3.739, 8.778, 18.444], [2.774, 7.534, 12.741], [9.899, 5.922, 15.407]]}, "run_times": ["melt and quench of 2 cells with the learned potential PET-MAD, 64 runs (163 atoms): 1,989 to 5,285 s each on 4 vCPUs (AMD EPYC, Intel Xeon).", "r²SCAN relaxation, 127 runs (163 atoms): 100 to 832 s each on 16 vCPUs (AMD EPYC, Intel Xeon).", "HSE06 single point, 4 runs (163 atoms): 403 to 799 s each on 16 vCPUs (AMD EPYC, Intel Xeon)."]}